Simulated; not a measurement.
{"material": "Ru(0001) on MgCO₃(10−14) (calcite structure)", "family": "metal films on oxides and halides", "design": {"metal": "Ru(0001)", "substrate": "MgCO3(10-14)"}, "interface": "Ru(0001) on MgCO₃(10−14) (calcite structure)", "metal_structure": "hcp", "model": "A clean film on a clean face, at 0 K. It is strained to a common cell with at least six of its atoms to a layer, and never to a smaller one or a multiple of that, even where the two lattices match, so it usually meets the face at many different sites. The work of adhesion is the work to part them, or twice the metal's surface energy if that is less. The contact angle follows from it by the Young–Dupré equation.", "method": "r²SCAN+rVV10 with PAW at 450 eV, in the DFT code. The learned potential PET-MAD searched for the face's reconstruction and the film's placing, and DFT relaxed the lowest that it found, with the ceramic's lower half held and the film's outer layers rigid. There is no dipole correction. Each material's crystal and surface energy, and an insulator's band edges, were calculated once beforehand, and aren't among this design's timed runs.", "check_against_measurements": {"summary": "The work of adhesion was compared with published wetting, mostly read at second hand (Harding 1970, Ogino 1973, Li 1992, Gladkikh 2015, and others). Nearly all is of liquid drops, whose works were divided by 0.78, the median ratio of the liquids' measured tensions to the calculated surface energies. On 46 pairs, changes were 0.73 J/m² off, against 0.84 for predicting none, but changes of substrate alone were no better than predicting none, and Fe, Co and Ni on silica came out about 1 J/m² too low. So the least change is supported only for a change of metal. A single contact angle, fitted to all pairs, does better, at 0.60. Pairs that reacted in the laboratory were left out, though some are allowed here, such as Ti on MgO. The angle was not scored, and the height and the barrier are unchecked. Three pairs that were found later, on Y₂O₃ and BaTiO₃, were missed by 0.4 to 0.6 J/m², and leave those figures nearly as they are. Only 16 of the listed crystals were compared, so the rest are unchecked, as are films of Sb, Bi and compounds.", "properties": {"work of adhesion": {"bar": "missed, with an error in a change of 0.73 J/m² where at most 0.45 was allowed, and 73% of signs right where 80% were needed", "least_change_taken_as_resolved": "0.8 J/m²"}}, "failed": {"a work of adhesion's change between two substrates": "an error in a change of 0.68 J/m², against a bar of 0.45 and 0.60 for predicting no change"}}, "work_of_adhesion_J_per_m2": 0.67, "work_to_part_J_per_m2": 0.67, "work_to_part_before_sides_relax_J_per_m2": 0.81, "work_to_part_by_PET_MAD_J_per_m2": 0.25, "given_back_as_sides_relax_J_per_m2": {"film": 0.04, "ceramic": 0.1}, "contact_angle_degrees": 142, "metal_surface_energy_J_per_m2": 3.24, "ceramic_surface_energy_mean_of_both_faces_J_per_m2": 0.78, "first_layer_above_highest_ceramic_atom_angstrom": 2.3, "first_layer_to_nearest_ceramic_atom": {"Ru–O": {"least_angstrom": 2.31, "mean_angstrom": 2.88, "film_atoms": 11, "film_atoms_near_the_least": 4, "near_means_within_angstrom": 0.35}, "Ru–Mg": {"least_angstrom": 3.11, "mean_angstrom": 3.49, "film_atoms": 11, "film_atoms_near_the_least": 7, "near_means_within_angstrom": 0.35}, "Ru–C": {"least_angstrom": 3.08, "mean_angstrom": 3.47, "film_atoms": 11, "film_atoms_near_the_least": 5, "near_means_within_angstrom": 0.35}}, "in_the_top_angstrom_of_a_cell_of_the_bare_face": "4 O, 2 C and 2 Mg", "area_angstrom2": 67.4, "film_principal_strains": [0.0307, -0.0558], "angle_as_laid_between_film_shortest_in_plane_bond_and_face_shortest_repeat_degrees": 14.7, "k_mesh": [4, 3, 1], "electron_barrier_with_HSE06_edges_eV": 2.82, "ceramic_HSE06_gap_on_its_mesh_eV": 7.18, "barrier_range_over_the_middle_atoms_eV": 0.09, "barrier_definition": "The bulk's HSE06 conduction edge, lined up on the electrostatic potential at the slab's middle atoms, less the slab's r²SCAN+rVV10 Fermi level. The range is the span of those atoms' line-ups. That span is between single sites of a thin, relaxed slab, and isn't the mean's error. In 173 test designs the innermost atoms alone moved the mean by at most about 0.25 eV.", "bulk_HSE06_and_r2SCAN_edges_seconds_on_16_CPUs": 46, "crystals": ["MgCO₃ is indexed in R-3c, with a = 4.626 Å, c = 14.847 Å, as DFT relaxed it. It started from the Crystallography Open Database's entry 9000971, which PET-MAD relaxed first."], "structure_relaxed_by_PET_MAD": {"cell_angstrom": [[-6.146, -3.904, 0.0], [4.961, -7.809, 0.0], [0.0, 0.0, 29.405]], "elements": ["O", "O", "O", "O", "Mg", "Mg", "C", "C", "Mg", "Mg", "O", "O", "C", "C", "O", "O", "O", "O", "O", "O", "O", "O", "O", "O", "Mg", "Mg", "C", "C", "Mg", "Mg", "C", "C", "O", "O", "O", "O", "O", "O", "O", "O", "O", "O", "O", "O", "Mg", "Mg", "C", "C", "Mg", "Mg", "C", "C", "O", "O", "O", "O", "O", "O", "O", "O", "O", "O", "O", "O", "Mg", "Mg", "C", "C", "Mg", "Mg", "C", "C", "O", "O", "O", "O", "O", "O", "O", "O", "Ru", "Ru", "Ru", "Ru", "Ru", "Ru", "Ru", "Ru", "Ru", "Ru", "Ru", "Ru", "Ru", "Ru", "Ru", "Ru", "Ru", "Ru", "Ru", "Ru", "Ru", "Ru", "Ru", "Ru", "Ru", "Ru", "Ru", "Ru", "Ru", "Ru", "Ru", "Ru", "Ru", "Ru", "Ru", "Ru", "Ru", "Ru", "Ru", "Ru", "Ru", "Ru", "Ru", "Ru"], "positions_angstrom": [[-2.6, -3.544, 5.5], [-0.12, -7.448, 5.5], [1.239, -2.798, 5.5], [3.719, -6.702, 5.5], [-1.781, -6.651, 6.334], [-4.261, -2.746, 6.334], [-1.545, -3.673, 6.169], [0.936, -7.577, 6.169], [1.256, -4.64, 6.333], [3.736, -8.545, 6.333], [-5.265, -4.589, 6.12], [-2.785, -8.493, 6.12], [-4.575, -5.692, 6.169], [-2.095, -9.597, 6.169], [-0.839, -4.767, 6.12], [1.641, -8.671, 6.12], [-3.526, -5.728, 6.952], [-1.046, -9.633, 6.952], [-1.131, -2.708, 6.953], [1.349, -6.612, 6.953], [1.178, -3.957, 8.246], [3.659, -7.862, 8.246], [-3.675, -3.108, 8.247], [-1.194, -7.012, 8.247], [-0.565, -3.082, 8.938], [1.916, -6.986, 8.938], [2.228, -4.06, 8.981], [4.709, -7.964, 8.981], [-3.623, -5.058, 8.938], [-1.143, -8.962, 8.938], [-0.841, -6.018, 8.982], [-3.321, -2.114, 8.982], [-1.53, -4.935, 8.958], [0.95, -8.84, 8.958], [0.436, -1.239, 8.958], [2.916, -5.144, 8.958], [-2.282, -2.211, 9.723], [0.198, -6.115, 9.723], [-3.564, -6.983, 9.723], [-1.084, -10.888, 9.723], [0.049, -3.464, 10.962], [2.526, -7.366, 10.954], [-3.698, -4.342, 10.962], [-1.219, -8.246, 10.957], [-2.968, -7.365, 11.663], [-5.453, -3.464, 11.656], [-2.679, -4.442, 11.725], [-0.19, -8.348, 11.706], [0.104, -5.424, 11.665], [2.589, -9.322, 11.671], [0.397, -2.498, 11.721], [2.878, -6.391, 11.7], [-0.29, -1.412, 11.751], [2.192, -5.304, 11.729], [-1.99, -5.527, 11.759], [0.502, -9.431, 11.729], [1.438, -2.612, 12.478], [3.924, -6.496, 12.447], [-2.339, -3.453, 12.484], [0.156, -7.363, 12.464], [-4.893, -3.855, 13.672], [-2.377, -7.728, 13.743], [-0.01, -4.751, 13.705], [2.503, -8.66, 13.767], [-1.731, -3.802, 14.41], [0.778, -7.739, 14.382], [1.024, -4.833, 14.461], [3.565, -8.675, 14.495], [-4.764, -5.817, 14.406], [-2.288, -9.678, 14.356], [-1.989, -6.767, 14.503], [-4.517, -2.914, 14.456], [-2.7, -5.696, 14.593], [-0.188, -9.601, 14.487], [-0.709, -1.958, 14.58], [1.746, -5.898, 14.476], [-3.501, -3.108, 15.217], [-0.9, -6.869, 15.167], [1.338, -3.835, 15.204], [3.936, -7.626, 15.116], [-2.616, -15.571, 17.577], [-0.874, -13.459, 17.544], [-5.184, -15.203, 17.467], [-1.892, -18.089, 17.44], [-0.038, -15.894, 17.46], [-4.45, -17.727, 17.524], [-1.052, -20.548, 17.533], [0.699, -18.452, 17.515], [-3.611, -20.206, 17.556], [1.518, -20.926, 17.571], [3.256, -18.816, 17.465], [-3.011, -17.106, 19.601], [-1.22, -14.967, 19.614], [-5.582, -16.722, 19.582], [-2.206, -19.565, 19.604], [-0.448, -17.442, 19.555], [1.34, -15.321, 19.609], [-1.45, -22.09, 19.565], [0.362, -19.92, 19.616], [2.136, -17.812, 19.596], [-3.831, -14.621, 19.626], [2.945, -20.274, 19.624], [-2.655, -15.582, 21.777], [-0.871, -13.452, 21.777], [-5.233, -15.227, 21.777], [-1.861, -18.066, 21.777], [-0.077, -15.936, 21.777], [-4.439, -17.711, 21.777], [-1.066, -20.551, 21.777], [0.718, -18.421, 21.777], [-3.645, -20.196, 21.777], [1.512, -20.906, 21.777], [3.296, -18.776, 21.777], [-2.985, -17.12, 23.905], [-1.201, -14.99, 23.905], [-5.563, -16.765, 23.905], [-2.191, -19.604, 23.905], [-0.406, -17.475, 23.905], [1.378, -15.345, 23.905], [-1.396, -22.089, 23.905], [0.388, -19.959, 23.905], [2.172, -17.83, 23.905], [-3.779, -14.635, 23.905], [2.966, -20.314, 23.905]]}, "structure_relaxed_by_DFT": {"cell_angstrom": [[-6.146, -3.904, 0.0], [4.961, -7.809, 0.0], [0.0, 0.0, 29.405]], "elements": ["O", "O", "O", "O", "Mg", "Mg", "C", "C", "Mg", "Mg", "O", "O", "C", "C", "O", "O", "O", "O", "O", "O", "O", "O", "O", "O", "Mg", "Mg", "C", "C", "Mg", "Mg", "C", "C", "O", "O", "O", "O", "O", "O", "O", "O", "O", "O", "O", "O", "Mg", "Mg", "C", "C", "Mg", "Mg", "C", "C", "O", "O", "O", "O", "O", "O", "O", "O", "O", "O", "O", "O", "Mg", "Mg", "C", "C", "Mg", "Mg", "C", "C", "O", "O", "O", "O", "O", "O", "O", "O", "Ru", "Ru", "Ru", "Ru", "Ru", "Ru", "Ru", "Ru", "Ru", "Ru", "Ru", "Ru", "Ru", "Ru", "Ru", "Ru", "Ru", "Ru", "Ru", "Ru", "Ru", "Ru", "Ru", "Ru", "Ru", "Ru", "Ru", "Ru", "Ru", "Ru", "Ru", "Ru", "Ru", "Ru", "Ru", "Ru", "Ru", "Ru", "Ru", "Ru", "Ru", "Ru", "Ru", "Ru"], "positions_angstrom": [[-2.6, -3.544, 5.5], [-0.12, -7.448, 5.5], [1.239, -2.798, 5.5], [3.719, -6.702, 5.5], [-1.781, -6.651, 6.334], [-4.261, -2.746, 6.334], [-1.545, -3.673, 6.169], [0.936, -7.577, 6.169], [1.256, -4.64, 6.333], [3.736, -8.545, 6.333], [-5.265, -4.589, 6.12], [-2.785, -8.493, 6.12], [-4.575, -5.692, 6.169], [-2.095, -9.597, 6.169], [-0.839, -4.767, 6.12], [1.641, -8.671, 6.12], [-3.526, -5.728, 6.952], [-1.046, -9.633, 6.952], [-1.131, -2.708, 6.953], [1.349, -6.612, 6.953], [1.178, -3.957, 8.246], [3.659, -7.862, 8.246], [-3.675, -3.108, 8.247], [-1.194, -7.012, 8.247], [-0.565, -3.082, 8.938], [1.916, -6.986, 8.938], [2.228, -4.06, 8.981], [4.709, -7.964, 8.981], [-3.623, -5.058, 8.938], [-1.143, -8.962, 8.938], [-0.841, -6.018, 8.982], [-3.321, -2.114, 8.982], [-1.53, -4.935, 8.958], [0.95, -8.84, 8.958], [0.436, -1.239, 8.958], [2.916, -5.144, 8.958], [-2.282, -2.211, 9.723], [0.198, -6.115, 9.723], [-3.564, -6.983, 9.723], [-1.084, -10.888, 9.723], [0.051, -3.465, 10.93], [2.532, -7.365, 10.928], [-3.698, -4.336, 10.935], [-1.22, -8.243, 10.925], [-2.96, -7.367, 11.691], [-5.448, -3.463, 11.679], [-2.674, -4.438, 11.701], [-0.186, -8.347, 11.677], [0.103, -5.415, 11.684], [2.589, -9.313, 11.7], [0.4, -2.492, 11.69], [2.881, -6.383, 11.677], [-0.288, -1.406, 11.702], [2.191, -5.298, 11.686], [-1.987, -5.526, 11.714], [0.503, -9.432, 11.684], [1.436, -2.602, 12.445], [3.92, -6.48, 12.425], [-2.332, -3.458, 12.46], [0.163, -7.367, 12.43], [-4.884, -3.858, 13.636], [-2.367, -7.724, 13.686], [-0.01, -4.737, 13.648], [2.515, -8.641, 13.69], [-1.715, -3.805, 14.439], [0.79, -7.75, 14.382], [1.027, -4.829, 14.405], [3.581, -8.663, 14.424], [-4.769, -5.806, 14.404], [-2.304, -9.651, 14.382], [-1.983, -6.752, 14.444], [-4.513, -2.899, 14.408], [-2.702, -5.686, 14.522], [-0.195, -9.592, 14.421], [-0.699, -1.948, 14.501], [1.738, -5.902, 14.413], [-3.494, -3.072, 15.165], [-0.898, -6.856, 15.108], [1.346, -3.836, 15.144], [3.936, -7.624, 15.066], [-2.618, -15.58, 17.531], [-0.891, -13.47, 17.497], [-5.188, -15.212, 17.421], [-1.906, -18.089, 17.388], [-0.044, -15.904, 17.413], [-4.461, -17.719, 17.485], [-1.067, -20.546, 17.481], [0.691, -18.453, 17.475], [-3.626, -20.211, 17.499], [1.495, -20.938, 17.511], [3.25, -18.815, 17.417], [-3.026, -17.1, 19.554], [-1.231, -14.967, 19.555], [-5.603, -16.739, 19.525], [-2.223, -19.584, 19.535], [-0.447, -17.453, 19.51], [1.352, -15.319, 19.549], [-1.443, -22.08, 19.51], [0.346, -19.927, 19.551], [2.131, -17.803, 19.524], [-3.816, -14.62, 19.552], [2.928, -20.294, 19.558], [-2.661, -15.589, 21.687], [-0.877, -13.459, 21.687], [-5.239, -15.234, 21.687], [-1.867, -18.074, 21.687], [-0.083, -15.944, 21.687], [-4.445, -17.719, 21.687], [-1.072, -20.558, 21.687], [0.712, -18.429, 21.687], [-3.651, -20.203, 21.687], [1.506, -20.913, 21.687], [3.29, -18.784, 21.687], [-2.991, -17.127, 23.815], [-1.207, -14.997, 23.815], [-5.569, -16.772, 23.815], [-2.197, -19.612, 23.815], [-0.412, -17.482, 23.815], [1.372, -15.352, 23.815], [-1.402, -22.096, 23.815], [0.382, -19.967, 23.815], [2.166, -17.837, 23.815], [-3.785, -14.642, 23.815], [2.96, -20.322, 23.815]]}, "run_times": ["search of a film's placings with PET-MAD (124 atoms): 91 s on 16 vCPUs (AMD EPYC).", "r²SCAN+rVV10 relaxation of a slab, 5 runs (44 to 124 atoms): 37 to 371 s each on 16 vCPUs (AMD EPYC).", "r²SCAN+rVV10 levels of a slab (124 atoms): 102 s on 16 vCPUs (AMD EPYC)."]}